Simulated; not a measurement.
{"formula": "Ca2Mg(PO4)2·2H2O", "space_group": "P-1", "property": "point defect", "of": {"defect": "F on O's site", "site": ["O", "2i", 0.0686, 0.9497, 0.2779]}, "method": {"name": "r²SCAN supercell at one k-point, searched from several starting structures in PBEsol, corrected for its size, and set against HSE06's band edges", "program": "VASP 6.6.1, with our DFT code for the band edges and the permittivity, and pydefect 0.10.1 for the correction"}, "notes": ["The remaining notes are on the crystal's structure and ground state.", "The gap in r²SCAN is typically 20 to 30% too narrow, by our tests."], "caution": "Some of these results are doubtful; see the notes after them.", "structure": {"cell": {"a": 5.438, "b": 5.718, "c": 6.779, "alpha": 107.44, "beta": 97.22, "gamma": 108.65}, "sites": [["Ca", "2i", 0.3479, 0.6987, 0.2391], ["Mg", "1a", 0, 0, 0], ["H", "2i", 0.0803, 0.1698, 0.6831], ["H", "2i", 0.1457, 0.1231, 0.3974], ["P", "2i", 0.3359, 0.6658, 0.7559], ["O", "2i", 0.0686, 0.9497, 0.2779], ["O", "2i", 0.1063, 0.666, 0.8719], ["O", "2i", 0.2799, 0.3769, 0.6144], ["O", "2i", 0.3655, 0.8425, 0.6244], ["O", "2i", 0.4038, 0.2543, 0.0713]], "relaxed_in": "r²SCAN", "starting_structure": "a measured one from the Crystallography Open Database"}, "values": {"host_band_gap_eV": 7.47, "stable_charges": [1, -1], "transition_levels": [{"charges": "+1/-1", "above_valence_band_eV": 4.39, "below_conduction_band_eV": 3.09}], "formation_energy_with_fermi_level_at_valence_band_top_eV": {"+1": -1.96, "-1": 6.82}, "formation_energy_with_fermi_level_in_mid_gap_eV": 1.78, "growth_for_these_energies": {"favours_the_defect": "most", "chemical_potentials_from_elements_at_0_K_eV": {"F": -3.35, "O": -1.74}, "in_equilibrium_with": ["H₂ gas at 1000 K and 1 bar", "solid Mg₂P₂O₇·2H₂O from the Materials Project", "solid Ca₅(PO₄)₃F from the Materials Project", "solid CaMg(PO₄)F from the Materials Project", "solid MgHPO₄·3H₂O from the Materials Project"]}}, "ground_state": {"method": "r²SCAN", "program": "our DFT code", "energy_above_hull_meV_per_atom": 0, "magnetic_order": "none"}, "notes_on_the_results": {"notes": ["Charges from +1 to −1 were calculated, in a supercell of 95 atoms whose images lie 10.1 Å apart. There, at one mean-value k-point, away from Γ, VASP relaxed 14 defect structures with PBEsol, and then, with r²SCAN, the best at each charge that the defect held. A relaxation stops, often at its first step in the second functional, once it is predicted to gain under 4 meV more in the first or 8 meV in the second, and that gain is counted. One that runs out of steps may have up to 50 meV left. The size correction (after Kumagai and Oba) uses a static permittivity of 7.0 to 9.0 by axis. Of three sites it is on the one that is lowest at a charge of +1, by 0.30 and 0.45 eV in PBEsol. Its other charges were started only there, and on another site its levels may differ. Of the five sites that O has, only three were calculated.", "Aligned by the mean electrostatic potential, HSE06's valence-band top lies 0.83 eV below r²SCAN's, and its conduction-band bottom 0.30 eV above r²SCAN's, whose gap is 6.35 eV with the supercell's settings. Unless it is said below, a deep level stays put while those edges move, so its depth changes by that edge's shift.", "The level (+1/−1) takes more than one electron at once (negative U), and there the charge 0 lies 1.46 eV higher.", "At a charge of +1, it has 2 H at 1.44 to 1.62 Å and 1 Mg at 1.96 Å, where O had 2 H at 1.00 Å and 1 Mg at 2.00 Å. At a charge of −1, it has 1 Mg at 1.86 Å, 2 H at 2.00 to 2.10 Å and 1 Ca at 2.12 Å, where O had 2 H at 1.00 Å and 1 Mg at 2.00 Å, and lies 0.3 Å off the site, and one H atom has moved 2.1 Å off its site.", "With the Fermi level at the valence-band top, the formation energy is 3.89 eV at a charge of 0. By these runs that charge is never stable.", "F₂, H₂ and O₂ are taken as no richer than at 1000 K and 1 bar, and all else is at 0 K. With the Fermi level less than 1.96 eV above the valence-band top, or less than 0.65 eV below the conduction-band bottom, its energy is below zero, so it would form until it had pushed the Fermi level back. The supercell's shape and volume were held, and the strain around this F reaches its images, so the formation energies may be too high or too low.", "Only the nearest neighbours are listed, so longer bonds may be left out. HSE06 often makes so wide a gap too narrow, by a few tenths of an eV or, in the widest, by over 2 eV, so levels may lie further from one edge or both than is given, and one just inside the true gap may be missed. The edges' error also passes into the formation energies of charged states, and of those with a shallow or localised carrier."], "on_the_method": {"known_error": "Twenty donors' levels were 0.15 eV from measured ones on average, but the seven deeper than 0.1 eV were 0.4 off and the worst 1.4; formation energies were 0.5 eV off for Schottky and Frenkel pairs, nearly all in halides, and a like calculation of neutral oxygen vacancies was 0.8 eV off."}}, "run_times": {"this_property": ["Our DFT code, r²SCAN single point (19 atoms, 60 k-points): 15 s on 4 vCPUs (Intel Xeon).", "Our DFT code, HSE06 single point with band energies (19 atoms, 36 k-points, bands at 1 k-point): 45 s on 16 vCPUs (Intel Xeon).", "Our DFT code, r²SCAN single point with band energies (19 atoms, 120 k-points, bands at 4 k-points): 6 s on 16 vCPUs (Intel Xeon).", "Our DFT code, r²SCAN DFPT Γ-point phonons, permittivity and Born charges with their ground state (19 atoms, 60 k-points, further k-points of its own for the field's response): 32 s on 16 vCPUs (AMD EPYC).", "pydefect, finite-size charge corrections, 13 runs: 2 to 4 s each on 4 vCPUs (Intel Xeon), summing to 36 s.", "Its runs, timed or not, include those on the perfect crystal, and any on an element, but not those behind its hull of competing phases."]}}